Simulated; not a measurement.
{"formula": "YNi9Zn2", "space_group": "R-3m", "property": "magnetic ground state among collinear orders", "method": {"name": "r²SCAN", "program": "dft", "known_error": "On metals of V to Ni other than oxides and halides in our tests, it told rightly whether a magnet has a net moment or is an antiferromagnet in 82 of 96, made strong magnets' net moments 14% too large on average, and gave moments to 13 of 22 that have no magnetic order. Its competing phases and elements may have used any of our builds. Put on one zero, their energies agreed within 0.13 meV per atom in nine of ten, but about one magnetic run in fifty ended in another state."}, "notes": ["The moments are spins alone, and a site's is that within a sphere whose radius is about 0.4 of its atom's shortest bond.", "A label such as Ni1 counts that element's sites, in the structure's order.", "Moments that are too large can reverse the polarisation's sign, as they do in iron.", "In our tests r²SCAN made most magnetic metals' net moments too large, a few by over half. A weak moment can be several times too large, and even a large one may not be real."], "caution": "Some of these results are doubtful; see the notes after them.", "structure": {"cell": {"a": 4.763, "c": 22.949}, "sites": [["Y", "3a", 0, 0, 0], ["Ni", "3b", 0, 0, 0.5], ["Ni", "6c", 0, 0, 0.3343], ["Ni", "18h", 0.1641, 0.8359, 0.2472], ["Zn", "6c", 0, 0, 0.1451]], "relaxed_in": "r²SCAN", "starting_structure": "a calculated one from the Alexandria database"}, "values": {"magnetic_order": "ferromagnetic", "kind_of_order_is_decided_in_this_method": true, "net_moment_μB_per_formula_unit": 3.61, "magnetisation_T": 0.28, "site_moments_μB": {"Y": -0.05, "Ni1": 0.36, "Ni2": 0.46, "Ni3": 0.48}, "spin_polarisation_at_fermi_level_percent": -55, "list_of_orders": [{"order": "parallel spins", "energy_meV_per_magnetic_atom": 0}, {"order": "spins opposed in 1/3 of the Ni3–Ni3 pairs at 3.95 Å (0.4 μB on only 7/9 of the Ni)", "energy_meV_per_magnetic_atom": 16.7}, {"order": "spins opposed in half of the Ni2–Ni3 pairs at 2.41 Å and all of the Ni3–Ni3 pairs at 3.95 Å (0.2 μB on only 8/9 of the Ni)", "energy_meV_per_magnetic_atom": 19.7}]}, "ground_state": {"method": "r²SCAN", "program": "dft", "energy_above_hull_meV_per_atom": 85}, "notes_on_the_results": {"notes": ["By their coarse meshes of k-points, the list's energies can be several meV off.", "The polarisation is averaged over about 0.1 eV, and is negative since it favours the minority spin.", "Another structure of this formula, one from Alexandria in space group P4/mbm, lies 66 meV per atom below the crystal.", "DFT often gives a metal weak moments that the real one lacks, so this one's may not be real.", "This is the lowest state found from 14 collinear starts. The list's distances and energies, per Ni, are from rougher runs with fewer k-points, on the structure relaxed from parallel spins. With the two compared states relaxed and with the full k-points, the best other state lies 15.4 meV per Ni higher. The list leaves out the state without moments, which lies at +21."]}}